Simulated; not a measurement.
{"formula": "LiSrPuBr6", "space_group": "P-31c", "property": "refractive index and optical absorption", "method": {"name": "r²SCAN+rVV10 by independent particles, moved to HSE06's gap, without excitons, local fields, phonons or spin–orbit coupling", "program": "dft", "known_error": "We have no test on magnets, and in our tests on 54 other crystals with direct gaps over 1.2 eV, it missed the refractive index measured below the gap by 3% on average."}, "notes": ["Spin–orbit coupling, which is left out, splits a partly filled f shell, and may change the gap and this spectrum markedly.", "The onsets share the error of HSE06's gap. We have no test on such magnets, and in our tests on four magnetic dioxides of actinides HSE06 missed the measured gap by 0.3 eV on average.", "The remaining notes are on the crystal's structure and ground state.", "A partly filled 5f shell has several states in r²SCAN, and a calculation can end in one that is up to 0.1 eV per atom above the lowest, with another gap and another ranking of the magnetic orders.", "r²SCAN puts the filled 5f levels of plutonium too high and the empty ones too low, so the real gap may be much wider than r²SCAN's, as it was by 1.5 to 2 eV in our tests of three dioxides.", "With spin–orbit coupling a gap in r²SCAN+rVV10 is usually too narrow, so it needn't be nearer the real one than the gap without.", "r²SCAN+rVV10 can choose the wrong magnetic order, or give one to a crystal that really has none."], "caution": "Some of these results are doubtful; see the notes after them.", "values": {"refractive_index_at_long_wavelengths": 1.75, "electronic_permittivity": 3.05, "refractive_index_at_589_nm": 1.77, "refractive_index_at_589_nm_by_polarisation": {"across c": 1.78, "along c": 1.76}, "birefringence_at_long_wavelengths": 0.021, "birefringence_at_589_nm": 0.022, "abbe_number": 43, "onset_of_direct_absorption_at_1_per_μm_eV": 5.2, "onset_above_band_gap_eV": 1.77, "onset_of_direct_absorption_at_10_per_μm_eV": 5.9, "direct_absorption_at_589_nm_per_μm": 0, "efficiency_of_an_ideal_solar_cell_0.5_μm_thick_by_direct_absorption_percent": 0.2}, "structure": {"cell": {"a": 7.134, "c": 13.171}, "sites": [["Li", "2c", "1/3", "2/3", 0.25], ["Sr", "2b", 0, 0, 0], ["Pu", "2d", "2/3", "1/3", 0.25], ["Br", "12i", 0.0146, 0.3606, 0.1293]], "relaxed_in": "r²SCAN+rVV10", "starting_structure": "a calculated one from the Alexandria database"}, "ground_state": {"method": "r²SCAN+rVV10", "program": "dft", "energy_above_hull_meV_per_atom": 42, "magnetic_order": "ferromagnetic", "kind_of_order_is_decided_in_this_method": false}, "notes_on_the_results": {"notes": ["Every transition is moved up by 2.35 eV, which makes the least direct gap 3.46 eV, as in HSE06. The band gap in HSE06 is 3.43 eV, and without phonons nothing is absorbed between the two.", "The transition across r²SCAN+rVV10's least direct gap, at M, is forbidden or nearly so: its Kane energy 2|p|²/m is under 0.01 eV. No transition at that point up to 3.0 eV higher has a mean Kane energy of 1 eV.", "Direct absorption that is under 1 per μm, but can still matter in a thick piece, begins at the least direct gap of 3.46 eV.", "Some polarisation reaches 1 per μm at 3.73 eV, but from 3.78 to 5.18 eV none does, and only at 5.23 eV do they all. In between, the strongest absorption falls back to 0.00 per μm, at 4.58 eV.", "Up to 10 eV, the mean ε₂, smoothed by 0.1 eV, has peaks of 1.2 at 6.2 eV, 0.98 at 6.6 eV and 4.9 at 9.6 eV.", "The shift exceeds the gap that it corrects, so the strength of the absorption near the edge is uncertain. Where that absorption is strong, the index is uncertain too, even at long wavelengths. In a magnet one shift for all transitions is crude, and those within an ion's own shell, which colour many such crystals, are missing. Its magnetic order, with its orbitals, has less symmetry than the given structure, and so adds to any difference between polarisations. Domains, or warmth, would average that part out. With Pu, spin–orbit coupling could lower the edge by anything from almost nothing to about 1.2 eV, and no value from this spectrum is corrected for that. If p, d or f levels of Pu form a band edge, spin–orbit coupling mixes them, which can brighten a weak or forbidden transition, though not one that parity forbids, and can shrink the spread between polarisations. r²SCAN+rVV10 misplaces the f levels of Pu, so the transitions from or to them are unreliable.", "The order of its spins splits polarisations that the given structure makes alike, so the spread of the onsets is unsure, and the birefringence may owe something to that order.", "A weaker band lies below the main absorption, and the onset at 1 per μm may be either's.", "The remaining notes are on the crystal's structure and ground state.", "The ground state's moments on plutonium are the spins alone, without the orbital moments that spin–orbit coupling brings. The real moments on plutonium, and their order, may be quite different, or they may vanish.", "The magnetic order is undecided, since the lowest states are too close to rank with confidence.", "A distortion to a lower symmetry strains the crystal by up to 0.5%, which is averaged out in the structure that is given."]}, "run_times": {"this_property": ["HSE06 single point with band energies, 2 runs (18 atoms, 18 k-points, bands at 4 k-points, spin-polarised): 7.3 to 14 min each on 32 vCPUs (Intel Xeon).", "PBEsol+U single point, 2 runs (18 atoms, 4 k-points, spin-polarised): 36 to 64 s each on 4 vCPUs (Intel Xeon).", "PBEsol+U search for the lowest filling of the orbitals (18 atoms, 4 k-points, spin-polarised, light settings): 3.7 min on 4 vCPUs (Intel Xeon).", "r²SCAN+rVV10 single point with independent-particle optics, 2 runs (18 atoms, 75 k-points, spin-polarised): 2.6 min (1 k-point for the optics, 64 empty bands) and 15 min (135 empty bands, k·p interpolation between the k-points) on 16 vCPUs (Intel Xeon).", "Together these used 16 vCPU-hours."]}}